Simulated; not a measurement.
{"formula": "Na3Sc3ZrSe8", "space_group": "R-3m", "property": "Bader charges", "method": {"name": "r²SCAN, with Bader's analysis of the density", "program": "our DFT code", "known_error": "In our tests on over 100 crystals, our DFT code's and VASP's mean charges of an element differed by 0.01 e in the median, and by about 0.3 e at most, in perchlorates, where our DFT code's match a calculation with all the electrons."}, "notes": ["Sites are numbered by element in the order of the structure's list, and are given only where an element's atoms differ by 0.05 e or more.", "A Bader charge is not an oxidation state: in a salt it's usually smaller, and in an alloy it also counts how the atoms share the space.", "Our own script averages the atoms' charges, and gives any maximum of the density on a bond between two like atoms of a non-metal or metalloid to those atoms.", "The remaining notes are on the crystal's structure and ground state.", "The gap in r²SCAN is typically 20 to 30% too narrow, by our tests."], "structure": {"cell": {"a": 7.792, "c": 20.87}, "sites": [["Na", "9d", 0.5, 0, 0.5], ["Sc", "9e", 0.5, 0, 0], ["Zr", "3a", 0, 0, 0], ["Se", "6c", 0, 0, 0.2603], ["Se", "18h", 0.1669, 0.8331, 0.5938]], "relaxed_in": "r²SCAN", "starting_structure": "a calculated one from the Alexandria database"}, "values": {"mean_charges_e": {"Na": 0.86, "Sc": 1.82, "Zr": 2.09, "Se": -1.27}, "charges_of_unlike_sites_e": {"Se1": -1.34, "Se2": -1.24}, "mean_basin_volumes_Å3": {"Na": 9.5, "Sc": 10.7, "Zr": 13.4, "Se": 36.2}}, "ground_state": {"method": "r²SCAN", "program": "our DFT code", "energy_above_hull_meV_per_atom": 0, "magnetic_order": "none"}, "run_times": {"this_property": ["Our DFT code, r²SCAN single point with Bader charges (15 atoms, 5×5×5 k-mesh): 28 s on 4 vCPUs (Intel Xeon)."]}}